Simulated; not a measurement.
{"formula": "In2TeO6", "space_group": "Pnnm", "property": "phonon spectrum", "method": {"name": "harmonic phonons by finite displacements in r²SCAN", "program": "The DFT code for the forces and phonopy 4.13 for the interpolation, with our own scripts for the force constants and sums", "known_error": "In our tests of r²SCAN on insulators without moments, the highest optical frequency at Γ, without any longitudinal shift, was typically 1.3% from the measured one (91 crystals) and the entropy at 298 K 1.2% (62), with nine in ten within about 6 and 4%, but one soft polar mode was 30% too low."}, "notes": ["The force constants are from frozen waves at 8 distinct wavevectors, on a superlattice that is at least 10 Å across.", "The LO–TO splitting is from Born charges and ε∞ found by perturbation theory with r²SCAN.", "The optical frequencies at Γ are without the shift of the longitudinal modes.", "The sums over the modes are given whether or not the crystal survives to each temperature, and leave out anharmonicity and thermal expansion.", "An instability between the calculated wavevectors could be missed, as could a weak one to a uniform strain.", "The Debye temperature is that of a Debye spectrum with the same mean frequency, and can lie far from the usual one, which rests on the sound waves.", "The dispersion's lines are in the reciprocal axes of the conventional cell, and run from Γ up to the wave that doubles the primitive cell. A point with * is interpolated, which is least sure for the lowest branches, and can make a real mode imaginary. At ζ = 0 the longitudinal modes have their shift for that direction.", "Wavevectors q are in the reciprocal axes of the conventional cell.", "The values leave out spin–orbit coupling.", "The remaining notes are on the crystal's structure and ground state.", "The gap of an oxide of Zn, Cd, In or tetravalent Sn in r²SCAN is often half the real one."], "structure": {"cell": {"a": 5.071, "b": 5.405, "c": 8.764}, "sites": [["In", "4e", 0, 0, 0.1959], ["Te", "2c", 0, 0.5, 0], ["O", "4g", 0.1925, 0.1966, 0], ["O", "8h", 0.2143, 0.653, 0.1576]], "relaxed_in": "r²SCAN", "starting_structure": "a calculated one from the Alexandria database"}, "values": {"has_imaginary_modes": false, "highest_frequency_cm-1": 755, "optical_frequencies_at_gamma_cm-1": [76, 101, 107, 131, 134, 137, 147, 167, 168, 180, 193, 201, 203, 210, 233, 236, 240, 282, 301, 307, 311, 313, 331, 352, 352, 355, 373, 385, 392, 417, 427, 472, 478, 501, 517, 532, 536, 539, 544, 610, 619, 622, 642, 649, 659, 677, 688, 690, 717, 725, 746], "highest_longitudinal_frequency_at_gamma_cm-1": 755, "frequencies_at_zone_boundary_cm-1": {"q = (0, 0, 1/2)": [48, 48, 64, 64, 111, 111, 127, 127, 143, 143, 158, 158, 180, 180, 194, 194, 240, 240, 245, 245, 299, 299, 301, 301, 338, 338, 341, 341, 369, 369, 383, 383, 454, 454, 477, 477, 530, 530, 537, 537, 543, 543, 613, 613, 633, 633, 654, 654, 689, 689, 722, 722, 751, 751], "q = (1/2, 0, 1/2)": [55, 55, 76, 76, 130, 130, 133, 133, 158, 158, 164, 164, 175, 175, 207, 207, 217, 217, 238, 238, 290, 290, 297, 297, 322, 322, 344, 344, 365, 365, 400, 400, 427, 427, 485, 485, 499, 499, 523, 523, 527, 527, 625, 625, 645, 645, 671, 671, 694, 694, 713, 713, 734, 734], "q = (0, 1/2, 0)": [76, 76, 92, 92, 122, 122, 132, 132, 136, 136, 165, 165, 173, 173, 183, 183, 232, 232, 240, 240, 296, 296, 304, 304, 313, 313, 328, 328, 364, 364, 414, 414, 426, 426, 479, 479, 519, 519, 540, 540, 562, 562, 615, 615, 643, 643, 666, 666, 693, 693, 702, 702, 735, 735], "q = (1/2, 0, 0)": [79, 79, 80, 80, 113, 113, 130, 130, 152, 152, 153, 153, 194, 194, 195, 195, 221, 221, 240, 240, 291, 291, 291, 291, 339, 339, 341, 341, 350, 350, 417, 417, 419, 419, 488, 488, 501, 501, 508, 508, 536, 536, 626, 626, 656, 656, 658, 658, 690, 690, 714, 714, 739, 739], "q = (0, 1/2, 1/2)": [81, 81, 101, 101, 116, 116, 131, 131, 138, 138, 168, 168, 173, 173, 198, 198, 208, 208, 251, 251, 290, 290, 304, 304, 315, 315, 328, 328, 362, 362, 414, 414, 433, 433, 480, 480, 519, 519, 545, 545, 555, 555, 622, 622, 644, 644, 646, 646, 683, 683, 724, 724, 732, 732], "q = (1/2, 1/2, 1/2)": [94, 94, 101, 101, 108, 108, 125, 125, 132, 132, 165, 165, 177, 177, 211, 211, 228, 228, 245, 245, 289, 289, 305, 305, 308, 308, 338, 338, 353, 353, 418, 418, 450, 450, 476, 476, 515, 515, 517, 517, 522, 522, 616, 616, 652, 652, 663, 663, 700, 700, 709, 709, 729, 729], "q = (1/2, 1/2, 0)": [104, 104, 106, 106, 111, 111, 117, 117, 125, 125, 161, 161, 180, 180, 212, 212, 227, 227, 242, 242, 292, 292, 306, 306, 306, 306, 337, 337, 354, 354, 416, 416, 452, 452, 479, 479, 510, 510, 514, 514, 528, 528, 618, 618, 660, 660, 662, 662, 681, 681, 720, 720, 729, 729]}, "dispersion_cm-1": {"(ζ, 0, 0)": {"ζ = 0": [0, 0, 0, 76, 103, 107, 131, 134, 137, 147, 168, 180, 185, 193, 201, 203, 210, 233, 237, 240, 282, 301, 307, 312, 313, 331, 352, 352, 355, 385, 392, 409, 417, 427, 472, 478, 501, 517, 532, 539, 544, 546, 619, 622, 642, 649, 659, 661, 677, 688, 717, 725, 745, 746], "ζ = 1/4*": [45, 46, 68, 85, 97, 116, 127, 139, 144, 149, 162, 163, 193, 193, 195, 198, 217, 229, 238, 241, 282, 295, 302, 303, 323, 333, 346, 350, 352, 364, 411, 412, 414, 425, 482, 485, 496, 509, 513, 529, 540, 541, 620, 638, 638, 650, 661, 663, 676, 698, 709, 722, 741, 742], "ζ = 1/2": [79, 79, 80, 80, 113, 113, 130, 130, 152, 152, 153, 153, 194, 194, 195, 195, 221, 221, 240, 240, 291, 291, 291, 291, 339, 339, 341, 341, 350, 350, 417, 417, 419, 419, 488, 488, 501, 501, 508, 508, 536, 536, 626, 626, 656, 656, 658, 658, 690, 690, 714, 714, 739, 739]}, "(0, ζ, 0)": {"ζ = 0": [0, 0, 0, 76, 101, 108, 131, 134, 137, 147, 167, 179, 180, 193, 201, 203, 210, 233, 236, 251, 282, 307, 309, 311, 313, 331, 352, 352, 355, 373, 385, 413, 417, 427, 472, 501, 517, 532, 536, 539, 544, 584, 610, 619, 622, 649, 659, 672, 677, 690, 717, 717, 725, 746], "ζ = 1/4*": [44, 50, 94, 97, 105, 114, 116, 128, 139, 143, 159, 167, 181, 181, 188, 205, 221, 226, 242, 248, 286, 301, 305, 306, 316, 327, 330, 346, 355, 377, 404, 415, 420, 424, 467, 495, 517, 528, 538, 539, 549, 576, 611, 618, 629, 654, 658, 670, 681, 691, 709, 713, 728, 743], "ζ = 1/2": [76, 76, 92, 92, 122, 122, 132, 132, 136, 136, 165, 165, 173, 173, 183, 183, 232, 232, 240, 240, 296, 296, 304, 304, 313, 313, 328, 328, 364, 364, 414, 414, 426, 426, 479, 479, 519, 519, 540, 540, 562, 562, 615, 615, 643, 643, 666, 666, 693, 693, 702, 702, 735, 735]}, "(0, 0, ζ)": {"ζ = 0": [0, 0, 0, 76, 101, 107, 131, 134, 137, 147, 167, 168, 180, 193, 201, 203, 210, 236, 240, 258, 282, 301, 311, 313, 322, 331, 352, 352, 355, 373, 385, 392, 427, 472, 478, 480, 517, 532, 536, 539, 544, 548, 610, 619, 622, 642, 649, 659, 688, 690, 717, 725, 746, 755], "ζ = 1/4*": [26, 31, 58, 68, 88, 116, 133, 137, 138, 147, 162, 171, 173, 175, 195, 205, 226, 237, 240, 255, 287, 301, 304, 314, 324, 334, 349, 350, 358, 376, 380, 389, 436, 472, 474, 479, 522, 532, 536, 538, 543, 546, 611, 619, 623, 644, 647, 658, 688, 690, 719, 724, 747, 754], "ζ = 1/2": [48, 48, 64, 64, 111, 111, 127, 127, 143, 143, 158, 158, 180, 180, 194, 194, 240, 240, 245, 245, 299, 299, 301, 301, 338, 338, 341, 341, 369, 369, 383, 383, 454, 454, 477, 477, 530, 530, 537, 537, 543, 543, 613, 613, 633, 633, 654, 654, 689, 689, 722, 722, 751, 751]}}, "density_of_states": {"bin_width_cm-1": 40, "percent_of_modes": [0, 3, 7, 10, 9, 6, 3, 9, 9, 2, 6, 3, 6, 7, 0, 4, 7, 6, 5]}, "mean_frequency_cm-1": 375, "mean_frequency_by_element_cm-1": {"In": 172, "Te": 258, "O": 463}, "debye_temperature_of_the_mean_frequency_K": 720, "widest_gap_cm-1": 26, "branch_groups": [{"branches": 20, "range_cm-1": [0, 258], "kinetic_energy_percent": {"In": 55, "O": 26, "Te": 20}}, {"branches": 22, "range_cm-1": [282, 584], "kinetic_energy_percent": {"O": 89}}, {"branches": 12, "range_cm-1": [610, 755], "kinetic_energy_percent": {"O": 95}}], "zero_point_energy_meV_per_atom": 69.8, "vibrational_free_energy_meV_per_atom": {"50 K": 70, "100 K": 68, "200 K": 59, "298 K": 44, "600 K": -40, "1000 K": -206}, "vibrational_entropy_J_per_K_mol_atoms": {"50 K": 1.3, "100 K": 4.7, "200 K": 12.2, "298 K": 18.8, "600 K": 33.6, "1000 K": 45.6}, "isochoric_heat_capacity_J_per_K_mol_atoms": {"50 K": 2.8, "100 K": 7.5, "200 K": 14.5, "298 K": 18.6, "600 K": 22.9, "1000 K": 24.2}, "isochoric_specific_heat_at_298_K_J_per_g_K": 0.369, "mean_on_site_force_constant_N_per_m": {"In": 259, "Te": 743, "O": 233}, "rms_displacement_along_one_axis_at_298_K_Å": {"In": 0.068, "Te": 0.062, "O": 0.083}, "rms_displacement_along_one_axis_at_0_K_Å": {"In": 0.033, "Te": 0.029, "O": 0.055}, "rms_displacement_by_axis_at_298_K_Å": {"In": {"a": 0.075, "b": 0.062, "c": 0.066}, "Te": {"a": 0.072, "b": 0.054, "c": 0.058}, "O": {"a": 0.089, "b": 0.075, "c": 0.083}}}, "ground_state": {"method": "r²SCAN", "program": "dft", "energy_above_hull_meV_per_atom": 40, "magnetic_order": "none"}, "notes_on_the_results": {"notes": ["The zone's boundary is listed only where a wave doubles the cell. The softest mode there has 60% of its kinetic energy on In, 23% on Te and 17% on O, and moves the atoms mostly along a. In moves furthest.", "The remaining notes are on the crystal's structure and ground state.", "The crystal lies 40 meV per atom above another structure of this formula, one from the Materials Project in space group P321."]}, "run_times": {"this_property": ["r²SCAN single point (18 atoms, 128 k-points): 31 s on 4 vCPUs (Intel Xeon).", "r²SCAN single point, 73 runs: from 8 s (18 atoms, 128 k-points) to 1.8 min (36 atoms, 64 k-points) on 16 vCPUs, summing to 32 min.", "r²SCAN DFPT permittivity and Born charges with their ground state (18 atoms, 72 k-points, further k-points of its own for the field's response): 28 s on 16 vCPUs (AMD EPYC).", "phonopy, phonon spectrum and thermal properties from given force constants (18 atoms): 5 s on 4 vCPUs (AMD EPYC).", "phonopy, phonon density of states from given force constants (18 atoms): 3 s on 4 vCPUs (AMD EPYC).", "phonopy, phonon dispersion from given force constants (18 atoms): 3 s on 4 vCPUs (AMD EPYC).", "Together these used 8.8 vCPU-hours."]}}